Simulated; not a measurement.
{"formula": "Ca4GeP", "space_group": "P4/mmm", "property": "relaxed structure and formation energy", "method": {"name": "r²SCAN", "program": "dft", "known_error": "On alloys and other crystals with few anions or none in our tests, it missed measured formation enthalpies by 0.05 eV per atom and volumes by 1.5% on average. Its competing phases and elements may have used any of our builds. Put on one zero, their energies agreed within 0.13 meV per atom in nine of ten, but about one magnetic run in fifty ended in another state."}, "notes": ["A learned potential took the relaxation's first steps, and DFT finished it. No distortion of lower symmetry was looked for, except any that an order of spins or orbitals brings, so the crystal may be unstable against one.", "The states at the Fermi level are averaged over about 0.1 eV.", "The formation energy is relative to fcc Ca, diamond Ge and black P (measured enthalpies usually start from red P or else from white P, which lies higher)."], "values": {"formation_energy_eV_per_atom": -0.902, "cohesive_energy_eV_per_atom": 3.5, "band_gap_eV": 0.0, "states_at_fermi_level_per_eV_per_atom": 0.39, "unenhanced_sommerfeld_coefficient_mJ_per_K2_per_mol_of_atoms": 0.91, "density_g_per_cm3": 2.57, "volume_Å3_per_atom": 28.45, "magnetic_order": "antiferromagnetic", "kind_of_order_is_decided_in_this_method": false, "net_moment_μB_per_formula_unit": 0.0, "dimensions_of_bonding": 3, "is_polar": false, "nearest_neighbours_Å": {"Ca–P": 3.02, "Ca–Ge": 3.04}, "neighbours": {"Ca": "2 P at 3.02 Å and 2 Ge at 3.04 Å [CaP₂Ge₂ tetrahedron]", "Ge": "8 Ca at 3.04 Å [cube]", "P": "8 Ca at 3.02 Å [PCa₈ cube]"}, "shortest_distances_of_other_pairs_Å": {"Ca–Ca": 3.45}, "energy_above_hull_meV_per_atom": null}, "structure": {"cell": {"a": 4.947, "c": 6.976}, "sites": [["Ca", "4i", 0, 0.5, 0.2527], ["Ge", "1a", 0, 0, 0], ["P", "1d", 0.5, 0.5, 0.5]], "relaxed_in": "r²SCAN", "before_relaxation": {"source": "a calculated one from the Alexandria database", "space_group": "P4/mmm", "cell": {"a": 4.967, "c": 7.005}, "sites": [["Ca", "4i", 0, 0.5, 0.2528], ["Ge", "1a", 0, 0, 0], ["P", "1d", 0.5, 0.5, 0.5]]}}, "notes_on_the_results": {"notes": ["Relaxing this order promised next to no gain, so its structure is the one that was relaxed without spin.", "The energy above the hull has no value, since the competing phases weren't searched for spins that no one atom holds, which could lower them too. Nor were the elements, so the formation energy may be too low. The crystal's state without spin lies at least 23 meV per atom above the hull, by our list of measured and predicted phases in the same method, and perhaps much more.", "The magnetic order is undecided, since the lowest states are too close to rank with confidence. The spin density's absolute value adds up to 0.39 μB per formula unit, and the moments within atomic spheres, without their signs, to 0.05. Before it's relaxed, this state lies 1.5 meV per atom below the one without spin, and 1.0 on a finer k-mesh. Another pattern of the spins is too close in energy to rank, so the pattern is in doubt, and with it the bands near the Fermi level. DFT often gives a metal weak moments that the real one lacks, so this one's may not be real.", "The lowest ferromagnetic state lies 0.8 meV per atom above this one, with the full k-points and before either is relaxed."]}, "run_times": {"relaxation_and_ground_state": ["The learned potential PET-MAD, first guess at the structure, which DFT may not use (6 atoms): 11 s on 4 vCPUs (AMD EPYC).", "r²SCAN single point, 11 runs: from 6 s (6 atoms, 245 k-points, light settings) to 36 s (6 atoms, 490 k-points, spin-polarised) on 4 vCPUs (AMD EPYC), summing to 2.9 min.", "r²SCAN relaxation (6 atoms, 216 k-points, spin-polarised, 4 steps): 11 s on 16 vCPUs (AMD EPYC).", "r²SCAN single point, 20 runs: from 7 s (6 atoms, 128 k-points, light settings) to 3.9 min (12 atoms, 600 k-points, spin-polarised) on 4 vCPUs (Intel Xeon), summing to 15 min.", "r²SCAN single point with band energies (12 atoms, 256 k-points, bands at 137 k-points, spin-polarised): 2.2 min on 4 vCPUs (Intel Xeon).", "Together these used 85 vCPU-minutes."]}}